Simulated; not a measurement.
{"formula": "BaCu2O4", "space_group": "I4_1/a", "property": "band gap under pressure", "method": {"name": "r²SCAN, from cells of slightly less and more volume with the shape and atoms relaxed, at 0 K", "program": "dft", "known_error": "In our tests of r²SCAN on nine mostly stiff crystals without moments, the gap's dE/d ln V was on average 1.0 eV from the measured one and its dE/dP 7 meV per GPa, though a soft crystal's error per GPa can be many times that."}, "notes": ["The remaining notes are on the crystal's structure and ground state.", "In our tests on oxides and fluorides of Cu or Ag that is beyond divalent, the gap in r²SCAN was typically 45 to 65% narrower than HSE06's, which may itself be too wide."], "caution": "Some of these results are doubtful; see the notes after them.", "values": {"gap_slope_with_pressure_meV_per_GPa": null, "gap_slope_with_log_volume_eV": null, "least_direct_gap_slope_with_log_volume_eV": -1.07, "hydrostatic_bulk_modulus_GPa": 110}, "structure": {"origin_choice": 2, "cell": {"a": 6.27, "c": 9.456}, "sites": [["Ba", "4a", 0, 0.25, 0.125], ["Cu", "8d", 0, 0, 0.5], ["O", "16f", 0.1462, 0.0058, 0.6682]], "relaxed_in": "r²SCAN", "starting_structure": "a calculated one, made by putting other elements into a structure from the Materials Project or the Crystallography Open Database and relaxing it with the learned potential PET-OMat"}, "ground_state": {"method": "r²SCAN", "program": "dft", "energy_above_hull_meV_per_atom": 42, "band_gap_eV": 1.01, "magnetic_order": "none"}, "notes_on_the_results": {"notes": ["With 2% less and more volume (steps of 0.02 in ln V), and the shape and atoms relaxed, the pressure changes by +2.30 and −2.11 GPa, which is a bulk modulus of 110 GPa. Each 1% of volume changes a by 0.44% and c by 0.12%.", "The r²SCAN gap changes by +21 meV when squeezed and by −34 meV when stretched. Those make no single slope, as the top of the valence bands moves to another k-point when stretched. The squeezed side alone gives a dE/d ln V of −1.06 eV and the stretched side −1.71, and neither counts as a result.", "The least direct gap changes by +21 meV when squeezed and by −22 meV when stretched, so its dE/d ln V is −1.07 eV and its dE/dP is 9.7 meV per GPa.", "The remaining notes are on the crystal's structure and ground state.", "The crystal lies 42 meV per atom above another structure of this formula, one from our own calculations in space group Cmmm."]}, "run_times": {"this_property": ["r²SCAN relaxation in a fixed cell, 5 runs (14 atoms, 6×6×6 k-mesh): from 7 s (1 step) to 12 s (3 steps) on 16 vCPUs (AMD EPYC), summing to 49 s.", "r²SCAN single point with band energies, 3 runs (14 atoms): from 10 s to 15 s (both of those: 4×4×4 k-mesh, bands at 49 k-points) on 4 vCPUs (AMD EPYC), summing to 39 s.", "Together these used 16 vCPU-minutes."]}}